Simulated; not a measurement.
{"formula": "VNi3Al2", "space_group": "P4/mmm", "property": "magnetic ground state among collinear orders", "method": {"name": "r²SCAN", "program": "dft", "known_error": "On metals of V to Ni other than oxides and halides in our tests, it told rightly whether a magnet has a net moment or is an antiferromagnet in 82 of 96, made strong magnets' net moments 14% too large on average, and gave moments to 13 of 22 that have no magnetic order. Its competing phases and elements may have used any of our builds. Put on one zero, their energies agreed within 0.13 meV per atom in nine of ten, but about one magnetic run in fifty ended in another state."}, "notes": ["The moments are spins alone, and a site's is that within a sphere whose radius is about 0.4 of its atom's shortest bond.", "A label such as Ni2 counts that element's sites, in the structure's order.", "Plain r²SCAN's moments in the antiferromagnetic metals that we tested were about right where the measured ones are large, but 1 to 2 μB too high where those are about 2 μB or less. Plain r²SCAN also gives moments, small or large, to many metals that have no magnetic order."], "caution": "Some of these results are doubtful; see the notes after them.", "structure": {"cell": {"a": 2.787, "c": 9.198}, "sites": [["V", "1a", 0, 0, 0], ["Ni", "1d", 0.5, 0.5, 0.5], ["Ni", "2h", 0.5, 0.5, 0.1775], ["Al", "2g", 0, 0, 0.3376]], "relaxed_in": "r²SCAN", "starting_structure": "a calculated one from the Alexandria database"}, "values": {"magnetic_order": "antiferromagnetic", "kind_of_order_is_decided_in_this_method": false, "net_moment_μB_per_formula_unit": 0.0, "site_moments_μB": {"V": [1.29, -1.29], "Ni2": [0.46, -0.46]}, "list_of_orders": [{"order": "parallel spins", "energy_meV_per_magnetic_atom": 0}, {"order": "the ground state's order (spins opposed in none of the Ni2–V pairs at 2.56 Å, none of the V–V pairs at 2.79 Å and all of the Ni2–Ni2 pairs at 5.93 Å)", "energy_meV_per_magnetic_atom": 0.9}, {"order": "spins opposed in none of the Ni2–V pairs at 2.56 Å, 1/4 of the V–V pairs at 2.79 Å and none of the Ni2–Ni2 pairs at 5.93 Å (0.4 μB on only half of the Ni)", "energy_meV_per_magnetic_atom": 59}]}, "ground_state": {"method": "r²SCAN", "program": "dft", "energy_above_hull_meV_per_atom": 32}, "notes_on_the_results": {"notes": ["By their coarse meshes of k-points, the list's energies can be several meV off.", "The magnetic order is undecided, since the lowest states are too close to rank with confidence. One of them has a net moment of 2.4 μB per formula unit, and the values are for another. Spins are parallel out to 8.81 Å, and opposed in all of the V–V pairs at 9.20 Å and in all at 9.61 Å. The spins form alternating (001) layers, 9.2 Å apart.", "This is the lowest state found from 11 collinear starts. The list's distances and energies, per V, are from rougher runs with fewer k-points, on the structure relaxed from parallel spins. With the full k-points, and relaxed only where that promised a gain, this state lies 1.6 meV per V below parallel spins. Relaxing this order promised next to no gain, so its structure is the one to which the parallel start relaxed. The list leaves out further states, from +60 up."]}}